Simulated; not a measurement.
{"formula": "TlMnGe2Cl8", "space_group": "P-1", "property": "one free layer's structure and bands, and the energy to peel it off the crystal", "method": {"name": "r²SCAN+U+rVV10 (U = 1.7 eV on Mn), with HSE06 for the gap that is marked so", "program": "dft", "known_error": "Layers with moments or a Hubbard U are all but untested against measurement, and in our tests of r²SCAN+rVV10 on others its exfoliation energies lay within the wide scatter of measurements for three crystals and 35% under the one measurement for a fourth, the gaps of 11 monolayers were on average a fifth narrower than tunnelling spectra give on a substrate (which itself narrows them), and the ionisation energies of three dichalcogenides were within 0.15 eV of the usual values on a substrate, so that with the narrow gaps their affinities came out 0.4 to 0.6 eV too large, while wide-gap BN's ionisation energy was 1.5 eV too small. Those tests were all without HSE06."}, "notes": ["The gap is called direct or indirect in the zone of the layer's magnetic cell.", "Here k is in the reciprocal vectors of the layer's cell.", "The layer's gap and levels depend on the Hubbard U, and on the program: in our tests on three such layers, two programs' gaps differed by 0.03 to 0.5 eV.", "The layer's other figures leave out spin–orbit coupling.", "The free layer keeps the order of spins that it has within the crystal, and no other was tried.", "The layer was relaxed with about 14 Å of vacuum between its images, keeping its symmetry, and wasn't tested for distortions or unstable vibrations. Its cell is converged to about 0.3% by its stress, with any steps made between relaxations in fixed cells.", "The space group and the ground state are the bulk crystal's, as are the sizes of the errors in the later notes, though their warnings about the method hold for the layer too.", "The remaining notes are on the crystal's structure and ground state.", "In our tests on five chlorides and bromides, the gap in r²SCAN with a U was up to 1.5 eV too narrow.", "r²SCAN+U+rVV10 can choose the wrong magnetic order, or give one to a crystal that really has none."], "caution": "Some of these results are doubtful; see the notes after them.", "values": {"exfoliation_energy_meV_per_Å2": 14.0, "exfoliation_energy_meV_per_atom": 55, "layer_band_gap_eV": 1.1, "layer_gap_is_direct": null, "layer_least_direct_gap_eV": 1.11, "layer_least_direct_gap_at": "a point near k = (0.37, 0.25)", "layer_band_gap_hse06_eV": 1.96, "layer_band_gap_with_spin_orbit_eV": 1.1, "layer_ionisation_energy_eV": 6.91, "layer_electron_affinity_eV": 5.81, "layer_magnetic_order": "antiferromagnetic", "layer_thickness_between_outermost_nuclei_Å": 4.76, "layer_strain_when_freed_percent": {"least": -0.5, "greatest": 0.9}, "layer_spacing_in_the_crystal_Å": 6.85, "shortest_contact_between_layers_Å": 3.06}, "structure": {"free_layer": {"layer_group_in_its_standard_setting": "p-1", "cell": {"a": 5.764, "b": 16.609, "gamma": 95.99}, "columns": ["element", "x", "y", "height_Å", "moment_within_its_sphere_μB"], "atoms": [["Tl", 0.0, 0.0, 0.0, 0.0], ["Tl", 0.0, 0.5, 0.0, 0.0], ["Mn", 0.0, 0.25, 0.0, -3.71], ["Mn", 0.0, 0.75, 0.0, 3.71], ["Ge", 0.5532, 0.1428, -2.378, 0.0], ["Ge", 0.5532, 0.6428, -2.378, 0.0], ["Ge", 0.4468, 0.3572, 2.378, 0.0], ["Ge", 0.4468, 0.8572, 2.378, 0.0], ["Cl", 0.5159, 0.0073, -2.06, 0.0], ["Cl", 0.5159, 0.5073, -2.06, 0.0], ["Cl", 0.1532, 0.1563, -1.959, -0.03], ["Cl", 0.1532, 0.6563, -1.959, 0.03], ["Cl", 0.8666, 0.328, -1.603, 0.03], ["Cl", 0.8666, 0.828, -1.603, -0.03], ["Cl", 0.656, 0.1624, -0.023, 0.04], ["Cl", 0.656, 0.6624, -0.023, -0.04], ["Cl", 0.344, 0.3376, 0.023, 0.04], ["Cl", 0.344, 0.8376, 0.023, -0.04], ["Cl", 0.1334, 0.172, 1.603, 0.03], ["Cl", 0.1334, 0.672, 1.603, -0.03], ["Cl", 0.8468, 0.3437, 1.959, -0.03], ["Cl", 0.8468, 0.8437, 1.959, 0.03], ["Cl", 0.4841, 0.4927, 2.06, 0.0], ["Cl", 0.4841, 0.9927, 2.06, 0.0]], "relaxed_in": "r²SCAN+U+rVV10 (U = 1.7 eV on Mn)"}, "bulk_crystal": {"cell": {"a": 5.763, "b": 7.405, "c": 8.263, "alpha": 96.2, "beta": 95.24, "gamma": 110.59}, "sites": [["Tl", "1a", 0, 0, 0], ["Mn", "1b", 0, 0, 0.5], ["Ge", "2i", 0.2847, 0.6525, 0.6665], ["Cl", "2i", 0.0377, 0.7702, 0.3102], ["Cl", "2i", 0.2781, 0.2907, 0.3464], ["Cl", "2i", 0.3438, 0.0098, 0.6735], ["Cl", "2i", 0.3355, 0.6976, 0.9441]], "relaxed_in": "r²SCAN+U+rVV10 (U = 1.7 eV on Mn)", "starting_structure": "a calculated one from the Alexandria database"}}, "ground_state": {"method": "r²SCAN+U+rVV10", "program": "dft", "energy_above_hull_meV_per_atom": 132, "magnetic_order": "antiferromagnetic", "kind_of_order_is_decided_in_this_method": false}, "notes_on_the_results": {"notes": ["The layer's gap comes out indirect, with its valence top at a point near k = (0.33, 0.33) and its conduction bottom at k = (0.5, 0), but by under 0.1 eV, too little for the method to settle.", "In HSE06, by the DFT code, at the same positions and without spin–orbit coupling, the layer's gap is 1.96 eV. The crystal's gap in HSE06 is 1.57 eV.", "In the DFT code's r²SCAN+U+rVV10, the layer's gap is 1.10 eV with spin–orbit coupling and 1.10 eV without. The run with the coupling was started with the spins along the layer's normal.", "The cell given is the layer's magnetic one, with 2 times the area of its chemical cell.", "Its electrons with a Hubbard U keep the orbitals that they fill in the crystal.", "The shortest contact between the crystal's layers is Ge–Cl, which may be partly a chemical bond, unlike those in the van der Waals crystals of our tests.", "The remaining notes are on the crystal's structure and ground state.", "The magnetic order is undecided, since the lowest states are too close to rank with confidence.", "The gap depends on the order: in r²SCAN+U+rVV10 and on the same k-points, another state, with a net moment of 4.0 μB per formula unit, has a gap that is 0.05 eV narrower."]}, "run_times": {"this_property": ["r²SCAN+U+rVV10 single point, 11 runs (24 atoms, spin-polarised): from 15 s to 59 s (both of those: 72 k-points) on 16 vCPUs, summing to 6.8 min.", "r²SCAN+U+rVV10 relaxation in a fixed cell, 5 runs (24 atoms, 12 k-points, spin-polarised, cell with vacuum): from 34 s to 1.9 min (both of those: 5 steps) on 16 vCPUs, summing to 6.4 min.", "r²SCAN+U+rVV10 single point with band energies, 5 runs (24 atoms, spin-polarised, cell with vacuum): from 33 s (8 k-points, bands at 35 k-points) to 6.6 min (8 k-points, bands at 78 k-points) on 16 vCPUs, summing to 15 min.", "HSE06 single point with band energies, 2 runs (24 atoms, spin-polarised): 62 s (3 k-points, bands at 3 k-points, cell with vacuum) and 68 s (12 k-points, bands at 2 k-points) on 32 vCPUs (Intel Xeon).", "r²SCAN+U+rVV10+SOC single point with band energies (24 atoms, 4 k-points, bands at 15 k-points, cell with vacuum): 43 s on 16 vCPUs (AMD EPYC).", "Together these used 8.9 vCPU-hours."]}}